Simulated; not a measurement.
{"formula": "Rb2Li2PuO4", "space_group": "C2/m", "property": "electric field gradients and quadrupole couplings", "method": {"name": "r²SCAN+U (U = 1 eV on Pu)", "program": "dft", "known_error": "In our tests on 74 crystals, none a known magnet or with a U, 83 quadrupole couplings lay typically 10% from the measured ones, but small ones can be far off, and in four salts with nearly degenerate d orbitals Fe's Mössbauer splittings were mostly 1.6 to 3 times too large."}, "notes": ["The gradients are for atoms at rest. Vzz is the tensor's principal value of largest size. A coupling is the size of eQVzz/h, for the isotope's tabulated quadrupole moment Q (Stone, IAEA, INDC(NDS)-0833, 2021). A site's number counts its element's sites in the structure's order.", "Spin–orbit coupling is left out, which can move the gradients at and beside Pu. In our tests it moved some heavy elements' by next to nothing, and Bi's in Bi₂Se₃ by over half.", "The gradients are those of the magnetic state, whose order, uneven filling of the orbitals or slight distortion can give a site a gradient or an asymmetry that the structure's symmetry forbids. Where it makes a site's atoms differ, the largest is given. An NQR line leaves out the hyperfine field of that order, which would split it.", "The remaining notes are on the crystal's structure and ground state.", "With spin–orbit coupling a gap in r²SCAN+U is usually too narrow, so it needn't be nearer the real one than the gap without.", "r²SCAN+U can choose the wrong magnetic order, or give one to a crystal that really has none."], "caution": "Some of these results are doubtful; see the notes after them.", "values": {"sites": {"Rb": {"Vzz_1e21_V_per_m2": -4.44, "asymmetry": 0.44, "isotope": "87Rb", "quadrupole_coupling_size_MHz": 14.3, "highest_NQR_line_MHz": 7.39}, "Li": {"Vzz_1e21_V_per_m2": 0.129, "asymmetry": 0.15, "Vzz_axis": "at 72° to its shortest bond (to O)", "isotope": "7Li", "quadrupole_coupling_size_MHz": 0.124, "highest_NQR_line_MHz": 0.062}, "Pu": {"Vzz_1e21_V_per_m2": null}, "O1": {"Vzz_1e21_V_per_m2": -0.21, "asymmetry": 0.85, "isotope": "17O", "quadrupole_coupling_size_MHz": 0.131, "highest_NQR_line_MHz": 0.036}, "O2": {"Vzz_1e21_V_per_m2": 0.92, "asymmetry": 0.91, "isotope": "17O", "quadrupole_coupling_size_MHz": 0.572, "highest_NQR_line_MHz": 0.153}}}, "structure": {"cell": {"a": 12.5, "b": 3.52, "c": 6.605, "beta": 110.42}, "sites": [["Rb", "4i", 0.1417, 0, 0.5692], ["Li", "4i", 0.3175, 0, 0.0184], ["Pu", "2a", 0, 0, 0], ["O", "4i", 0.1891, 0, 0.1251], ["O", "4i", 0.4803, 0, 0.2057]], "relaxed_in": "r²SCAN+U (U = 1 eV on Pu)", "starting_structure": "a calculated one from the Alexandria database"}, "ground_state": {"method": "r²SCAN+U", "program": "dft", "energy_above_hull_meV_per_atom": 0, "magnetic_order": "antiferromagnetic"}, "notes_on_the_results": {"notes": ["In 10²¹ V/m², Vzz comes out as +55.0 (asymmetry 0.32) at Pu. That isn't given as a value, since the f shell may be partly filled, and this calculation can't be relied on for which of its orbitals are filled.", "Where the asymmetry is near 1, Vzz's sign and axis say little.", "The remaining notes are on the crystal's structure and ground state.", "The ground state's moments on plutonium are the spins alone, without the orbital moments that spin–orbit coupling brings. The real moments on plutonium, and their order, may be quite different, or they may vanish.", "The electrons with a U may settle in several states, and this is the lowest that a search found in this cell."]}, "run_times": {"this_property": ["r²SCAN+U single point with electric field gradients (18 atoms, 144 k-points, spin-polarised): 27 s on 16 vCPUs (Intel Xeon)."]}}